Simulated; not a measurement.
{"formula": "Cs4CdZnPb2", "space_group": "C2/m", "property": "band gap", "method": {"name": "HSE06, without phonons or spin–orbit coupling, but for the values that name the coupling", "program": "dft", "known_error": "In our tests on 27 semiconductors to which it gave under 1 eV, HSE06 missed the measured gap by 0.2 eV on average."}, "notes": ["The change that spin–orbit coupling makes to the gap is from HSE06 made self-consistent with it."], "structure": {"cell": {"a": 8.584, "b": 12.17, "c": 7.157, "beta": 90.65}, "sites": [["Cs", "8j", 0.1568, 0.3335, 0.7496], ["Cd", "2a", 0, 0, 0], ["Zn", "2c", 0, 0, 0.5], ["Pb", "4i", 0.2424, 0, 0.7364]], "relaxed_in": "r²SCAN", "starting_structure": "a calculated one from the Open Quantum Materials Database"}, "values": {"band_gap_eV": 0.64, "gap_type": "direct", "valence_top_at": "Γ", "conduction_bottom_at": "Γ", "least_direct_gap_eV": 0.64, "band_gap_with_spin_orbit_eV": 0.61, "gap_type_with_spin_orbit": "indirect", "least_direct_gap_with_spin_orbit_eV": 0.76}, "ground_state": {"method": "r²SCAN", "program": "dft", "energy_above_hull_meV_per_atom": 2, "band_gap_eV": 0.63, "band_gap_with_spin_orbit_eV": 0.62, "magnetic_order": "none"}, "notes_on_the_results": {"notes": ["The coupling changes the ground state's gap by at most a third, and on average narrows its direct gaps by under a third of the least one, so the bands are taken not to be inverted by it."]}, "run_times": {"this_property": ["HSE06 single point with band energies, 3 runs (8 atoms): from 21 s (12 k-points, bands at 8 k-points) to 45 s (48 k-points, bands at 8 k-points) on 16 vCPUs (Intel Xeon), summing to 96 s.", "HSE06+SOC single point with band energies (8 atoms, 3×3×3 k-mesh, bands at 2 k-points): 1.9 min on 32 vCPUs (Intel Xeon).", "Together these used 85 vCPU-minutes."]}}